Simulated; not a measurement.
{"formula": "Ni2FeAsO6", "space_group": "R3", "property": "spontaneous polarisation and its reversal", "method": {"name": "r²SCAN+U (U = 2.4 eV on Ni and 2.5 eV on Fe), with a search for a non-polar structure from which the Berry phase could be followed, at 0 K", "program": "The DFT code, with our own scripts for that search", "known_error": "The search can miss a real ferroelectric, as in our tests it did NaNO₂, which reverses by turning its groups."}, "notes": ["The remaining notes are on the crystal's structure and ground state.", "In our tests on oxides, the gap in r²SCAN with a U missed measured ones by 0.5 eV on average, and was about as often too wide as too narrow.", "r²SCAN+U can choose the wrong magnetic order, or give one to a crystal that really has none."], "values": {"spontaneous_polarisation_μC_per_cm2": null, "switching_barrier_upper_bound_meV_per_atom": null, "polar_well_depth_upper_bound_meV_per_atom": null, "ideal_switching_field_upper_bound_MV_per_cm": null}, "structure": {"cell": {"a": 4.999, "c": 13.476}, "sites": [["Ni", "3a", 0, 0, 0], ["Ni", "3a", 0, 0, 0.4916], ["Fe", "3a", 0, 0, 0.2058], ["As", "3a", 0, 0, 0.6962], ["O", "9b", 0.0045, 0.3729, 0.4297], ["O", "9b", 0.0498, 0.6813, 0.2712]], "relaxed_in": "r²SCAN+U (U = 2.4 eV on Ni and 2.5 eV on Fe)", "starting_structure": "a calculated one from the Alexandria database"}, "ground_state": {"method": "r²SCAN+U", "program": "dft", "energy_above_hull_meV_per_atom": 53, "magnetic_order": "antiferromagnetic"}, "notes_on_the_results": {"notes": ["No polarisation is given. It would be the change from a non-polar structure that lies halfway between the crystal and a copy with its whole polarisation reversed. No such structure was found in the crystal's own cell that the atoms could reach by moving directly, without colliding. A non-polar structure that leads to no such copy may still lie nearby. Each atom is taken straight to a nearby place of its kind in the reversed copy, so routes on which a group turns far, and most on which layers slide, aren't tried. Nor are those in which spins turn over, or electrons hop between atoms."]}}